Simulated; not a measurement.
{"formula": "LaMnFeGe2", "space_group": "I-4m2", "property": "plasma frequency and Fermi velocity", "method": {"name": "r²SCAN", "program": "The DFT code and BoltzTraP2 26.3.1", "known_error": "In our tests on 28 metals, its plasma frequencies missed the measured ones by 13% in the median and were mostly too high, most of all in the magnets Fe and FeSn, at 1.7 and 2.6 times the measured."}, "notes": ["BoltzTraP2 interpolated the bands from 2378 irreducible k-points. The sums over the Fermi surface are at 300 K, without spin–orbit coupling, averaged over magnetic domains. The plasma frequency is Drude's, unscreened. All electrons are taken to have one mean free path λ, which isn't calculated. Correlations that make electrons heavier are left out.", "These are the figures of the magnetic order that is given, and can change much with that order.", "The remaining notes are on the crystal's structure and ground state.", "r²SCAN puts the magnetic metals Cr, Fe and Co too low in energy beside many of their compounds, so one that has been made can seem unstable, most of all where that element is among its competing phases.", "r²SCAN can give a metal moments that are too large, or that the real one lacks, and can choose the wrong order."], "caution": "Some of these results are doubtful; see the notes after them.", "structure": {"cell": {"a": 4.169, "c": 10.887}, "sites": [["La", "2a", 0, 0, 0], ["Mn", "2c", 0, 0.5, 0.25], ["Fe", "2d", 0, 0.5, 0.75], ["Ge", "4e", 0, 0, 0.3784]], "relaxed_in": "r²SCAN", "starting_structure": "a calculated one from the Materials Project"}, "values": {"plasma_frequency_eV": 1.19, "rms_fermi_velocity_1e5_m_per_s": 2.28, "resistivity_times_mean_free_path_1e-16_ohm_m2": 83.6, "lowest_plasma_frequency_eV": 0.95, "highest_plasma_frequency_eV": 1.29, "resistivity_times_mean_free_path_along_best_axis_1e-16_ohm_m2": 71.9, "resistivity_times_mean_free_path_along_worst_axis_1e-16_ohm_m2": 124}, "ground_state": {"method": "r²SCAN", "program": "dft", "energy_above_hull_meV_per_atom": 37, "magnetic_order": "antiferromagnetic"}, "notes_on_the_results": {"notes": ["The plasma frequency is 1.29 eV in the ab plane and 0.95 along c, with a root mean square of 1.19. On their own k-mesh, these sums have 0.20 states per eV and atom at the Fermi level.", "The resistivity times λ is 71.9 × 10⁻¹⁶ Ω m² in the ab plane and 124 along c, with a harmonic mean of 83.6.", "In this method it has few carriers, whose number rests on a slight overlap of the bands, so these figures are only rough.", "The remaining notes are on the crystal's structure and ground state.", "In its magnetic order, a distortion strains the crystal by up to 1.2% and shifts atoms by up to 0.06 Å, which is averaged out in the structure that is given."]}, "run_times": {"this_property": ["r²SCAN single point with band energies, 10 runs (10 atoms, 480 k-points, spin-polarised): from 35 s (bands at 134 k-points) to 95 s (bands at 793 k-points) on 16 vCPUs (AMD EPYC), summing to 12 min.", "BoltzTraP2, band interpolation and Boltzmann transport, 4 runs (10 atoms, 10 bands): from 3 s (134 irreducible k-points) to 28 s (2,378 irreducible k-points) on 4 vCPUs (AMD EPYC), summing to 40 s.", "Together these used 3.3 vCPU-hours."]}}